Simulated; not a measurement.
{"formula": "AgInSe2", "space_group": "R3m", "property": "lattice thermal conductivity", "of": {"temperature_K": 300}, "method": {"name": "harmonic phonons by finite displacements in r²SCAN+rVV10", "program": "Our DFT code for the forces and phonopy 4.13 for the interpolation, with our own scripts for the force constants and sums", "known_error": "In our tests of r²SCAN, 11 of 136 crystals with a measured structure had an imaginary mode, and in 7 crystals whose lowest mode was at 20i to 73i cm⁻¹, VASP's lay within 9 cm⁻¹ of it."}, "notes": ["The electrons are smeared by 0.15 eV, which weakens any anomaly that comes from the Fermi surface.", "In a metal an imaginary mode can depend on the functional: in our test on a compound without moments, one of about 70i cm⁻¹ in r²SCAN was a real 75 in PBEsol.", "The k-points can move a metal's low modes far: in our tests a denser mesh raised one by half in one metal, and made a large imaginary one real in another.", "Wavevectors q are in the reciprocal axes of the conventional cell.", "The remaining notes are on the crystal's structure and ground state.", "r²SCAN+rVV10 puts Cu's and Ag's filled d levels too high, so such a compound's gap is typically 0.6 to 1.1 eV too narrow, and can close."], "values": {"conductivity_W_per_m_K": null}, "structure": {"cell": {"a": 4.316, "c": 20.672}, "sites": [["Ag", "3a", 0, 0, 0], ["In", "3a", 0, 0, 0.4814], ["Se", "3a", 0, 0, 0.36], ["Se", "3a", 0, 0, 0.8666]], "relaxed_in": "r²SCAN+rVV10", "starting_structure": "a calculated one from the Alexandria database"}, "ground_state": {"method": "r²SCAN+rVV10", "program": "our DFT code", "energy_above_hull_meV_per_atom": 84, "magnetic_order": "none"}, "notes_on_the_results": {"notes": ["No conductivity was calculated, since the Boltzmann equation needs every phonon to be real.", "There are imaginary modes at 2 of the 4 wavevectors that were calculated. The lowest calculated mode is 17i cm⁻¹ at q = (0, 1/2, 1). It has 65% of its kinetic energy on Ag and 35% on Se, and moves the atoms mostly perpendicular to c. Ag moves furthest. So the crystal, as calculated, would probably distort at 0 K, unless zero-point motion prevents it. Heat can make such a structure stable, which harmonic phonons can't show.", "The remaining notes are on the crystal's structure and ground state.", "The crystal lies 84 meV per atom above another structure of this formula, a measured one (COD 1509409) in space group I-42d."]}, "run_times": {"this_property": ["Our DFT code, r²SCAN+rVV10 single point (4 atoms, 1,568 k-points): 33 s on 4 vCPUs (AMD EPYC).", "Our DFT code, r²SCAN+rVV10 single point, 49 runs: from 22 s (4 atoms, 1,568 k-points) to 2.6 min (8 atoms, 2,000 k-points) on 16 vCPUs (AMD EPYC), summing to 57 min.", "phonopy, phonon spectrum and thermal properties from given force constants (4 atoms): 2 s on 4 vCPUs (AMD EPYC).", "phonopy, phonon density of states from given force constants (4 atoms): 1 s on 4 vCPUs (AMD EPYC).", "Together these used 15 vCPU-hours."]}}